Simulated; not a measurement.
{"formula": "Sn3TeSe2", "space_group": "Immm", "property": "Mössbauer parameters", "of": {"nucleus": "119Sn"}, "method": {"name": "r²SCAN+rVV10", "program": "dft", "known_error": "These runs use's own PAW data, which differ from the ground state's."}, "notes": ["The parameters are for atoms at rest. Velocities are for the γ ray of 23.87 keV. The splitting has the sign of eQVzz, for the excited level's tabulated quadrupole moment Q of −132 mb (Stone, IAEA, INDC(NDS)-0833, 2021). A site's number counts its element's sites in the structure's order.", "The isomer shift is against CaSnO₃ or SnO₂, from the density at the nucleus by a straight line that is fitted to the measured shifts of 27 sites. How well it ranks similar crystals hasn't been tested.", "Spin–orbit coupling is left out, which can move the gradients at and beside Sn and Te. In our tests it moved some heavy elements' by next to nothing, and Bi's in Bi₂Se₃ by over half.", "The remaining notes are on the crystal's structure and ground state.", "The ground state's two gaps alone don't show whether spin–orbit coupling has inverted the bands."], "caution": "The crystal's structure or ground state is in some doubt; see the notes after the results.", "values": {"sites": {"Sn1": {"isomer_shift_mm_per_s": 3.59, "quadrupole_splitting_mm_per_s": 0.68, "Vzz_1e21_V_per_m2": -8.18, "asymmetry": 0.0, "Vzz_axis": "along b (towards a neighbouring Te)"}, "Sn2": {"isomer_shift_mm_per_s": 3.64, "quadrupole_splitting_mm_per_s": -0.44, "Vzz_1e21_V_per_m2": 5.29, "asymmetry": 0.01, "Vzz_axis": "along b (towards a neighbouring Se)"}}, "mean_isomer_shift_mm_per_s": 3.62}, "structure": {"cell": {"a": 4.314, "b": 6.13, "c": 12.916}, "sites": [["Sn", "2a", 0, 0, 0], ["Sn", "4i", 0, 0, 0.3234], ["Te", "2d", 0.5, 0, 0.5], ["Se", "4j", 0.5, 0, 0.1628]], "relaxed_in": "r²SCAN+rVV10", "starting_structure": "a calculated one from the Alexandria database"}, "ground_state": {"method": "r²SCAN+rVV10", "program": "dft", "energy_above_hull_meV_per_atom": 46, "magnetic_order": "none"}, "notes_on_the_results": {"notes": ["By Löwdin's projections in the DFT code, Sn1's valence shell holds 1.87 s and 1.85 p electrons, of which the p orbital along the axis of Vzz holds 0.68 electrons, and the two across it 0.59 each on average; Sn2's valence shell holds 1.89 s and 1.81 p electrons, of which the p orbital along the axis of Vzz holds 0.57 electrons, and the two across it 0.62 each on average. These counts move charge from anions to cations, so they compare only between sites with like neighbours, and to about 0.03 electron. In our tests an imbalance of under 0.2 electron followed the gradient poorly. In a few test crystals an s electron was worth about +3.6 mm/s of shift, and a p electron −0.4.", "The remaining notes are on the crystal's structure and ground state.", "Another structure of this formula, one from OQMD in space group P-3m1, lies 13 meV per atom below the crystal.", "The ground state's bands, in r²SCAN+rVV10, touch or overlap only slightly, and that functional can close a real gap."]}, "run_times": {"this_property": ["r²SCAN+rVV10 single point with electric field gradients (6 atoms, 2,560 k-points): 2.5 min on 4 vCPUs (Intel Xeon).", "r²SCAN+rVV10 single point with electric field gradients on a coarser k-mesh as a check (6 atoms, 1,125 k-points): 26 s on 4 vCPUs (AMD EPYC).", "r²SCAN+rVV10 single point (6 atoms, 240 k-points): 19 s on 4 vCPUs (Intel Xeon).", "Together these used 13 vCPU-minutes."]}}